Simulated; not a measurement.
{"formula": "Ca5FeSi6O18", "space_group": "P-1", "property": "surface energy and band edges", "of": {"face": "(0 1 -1)", "terminations": ["O, with 2 Ca at 0.74 Å and O at 1.11 Å beneath it as cut", "O, with 2 Ca at 0.74 Å and O at 1.11 Å beneath it as cut"]}, "method": {"name": "r²SCAN+U (U = 2.5 eV on Fe) on a slab", "program": "dft"}, "notes": ["The cut isn't flat, but goes round some atoms.", "The cut breaks 14.0 Ca–O (2.30 to 2.48 Å) bonds per nm², for the two new faces together.", "The slab's two sides end in the same planes, but their atoms may lie differently, so its energy and stress are their means, and any pair of numbers has one for each.", "The slab is bare and stoichiometric. A learned potential (PET-OMat) chose its cut and starting positions, from which r²SCAN+U relaxed it.", "The remaining notes are on the crystal's structure and ground state.", "In our tests on oxides, the gap in r²SCAN with a U missed measured ones by 0.5 eV on average, and was about as often too wide as too narrow.", "r²SCAN+U can choose the wrong magnetic order, or give one to a crystal that really has none."], "caution": "Some of these results are doubtful; see the notes after them.", "values": {"mean_surface_energy_J_per_m2": null, "ionisation_energy_eV": null, "electron_affinity_eV": null}, "structure": {"cell": {"a": 7.253, "b": 7.854, "c": 7.865, "alpha": 88.86, "beta": 62.75, "gamma": 76.49}, "sites": [["Ca", "1a", 0, 0, 0], ["Ca", "2i", 0.2051, 0.7012, 0.2544], ["Ca", "2i", 0.3087, 0.3003, 0.7491], ["Fe", "1d", 0.5, 0, 0], ["Si", "2i", 0.0335, 0.3104, 0.2268], ["Si", "2i", 0.2494, 0.1026, 0.4546], ["Si", "2i", 0.4109, 0.6936, 0.7633], ["O", "2i", 0.0221, 0.5146, 0.2114], ["O", "2i", 0.0619, 0.2365, 0.4134], ["O", "2i", 0.1319, 0.0997, 0.6846], ["O", "2i", 0.1934, 0.7268, 0.7391], ["O", "2i", 0.2143, 0.1808, 0.0368], ["O", "2i", 0.3423, 0.8112, 0.9589], ["O", "2i", 0.3622, 0.9275, 0.307], ["O", "2i", 0.4245, 0.2207, 0.4201], ["O", "2i", 0.4938, 0.5126, 0.2473]], "relaxed_in": "r²SCAN+U (U = 2.5 eV on Fe)", "starting_structure": "a calculated one from the Open Quantum Materials Database", "slab": {"atoms": 60, "thickness_A": 10.8, "surface_cell": {"a": 7.25, "b": 9.99, "gamma": 79.5}}}, "ground_state": {"method": "r²SCAN+U", "program": "dft", "energy_above_hull_meV_per_atom": 1, "magnetic_order": "ferromagnetic", "kind_of_order_is_decided_in_this_method": false}, "notes_on_the_results": {"notes": ["Those differ slightly, which adds to the error of any difference between the runs, and can by itself fail a check.", "More than 3.5 Å below the face, neighbouring atoms move 0.6 Å against each other as the slab relaxes, so it may no longer be a piece of this crystal. So its figures are unreliable, and none is given as a value.", "In the slab, the orbitals that have a U started from the crystal's own filling. The free atoms were slightly shaken. Some or all of the outer Fe ions ended in another filling than the crystal's. The outer ions' other fillings weren't searched, and one may lie lower.", "The remaining notes are on the crystal's structure and ground state.", "The magnetic order is undecided, since the lowest states are too close to rank with confidence. The spins lie 7.3 Å or more apart and hardly couple, so they would be paramagnetic at all but the lowest temperatures."], "on_the_method": {"known_error": "None applies, since it gives no value."}}, "run_times": {"this_property": ["The learned potential PET-OMat, first guess at the structure, which DFT may not use (30 atoms): 14 s on 4 vCPUs (AMD EPYC).", "The learned potential PET-OMat, screening and relaxations of candidate slabs, 4 runs: from 2.8 min (at most 96 atoms, 1 face) to 11 min (at most 200 atoms, 5 faces) on 16 vCPUs (AMD EPYC), summing to 28 min.", "r²SCAN+U relaxation in a fixed cell, 7 runs (spin-polarised): from 53 s (30 atoms, 36 k-points, 6 steps) to 6.0 min (60 atoms, 6 k-points, cell with vacuum, 11 steps) on 16 vCPUs (AMD EPYC), summing to 22 min.", "r²SCAN+U single point, 9 runs (spin-polarised): from 16 s (60 atoms, 4 k-points, cell with vacuum) to 1.7 min (90 atoms, 9 k-points, cell with vacuum) on 16 vCPUs (AMD EPYC), summing to 7.4 min.", "r²SCAN+U single point, with its SCF unconverged (90 atoms, 9 k-points, spin-polarised, cell with vacuum): 26 min on 16 vCPUs (AMD EPYC).", "r²SCAN+U single point, with its SCF unconverged, 2 runs (90 atoms, 56 k-points, spin-polarised, cell with vacuum): 96 min to 2.8 h each on 32 vCPUs (AMD EPYC).", "r²SCAN+U single point (90 atoms, 9 k-points, spin-polarised, cell with vacuum): 22 min on 32 vCPUs (AMD EPYC).", "r²SCAN+U single point, out of memory (90 atoms, 56 k-points, spin-polarised, cell with vacuum): 9 s on 32 vCPUs (AMD EPYC).", "r²SCAN+U single point with band energies, 4 runs (spin-polarised): from 15 s (30 atoms, 18 k-points, bands at 1 k-point) to 4.2 min (90 atoms, 9 k-points, bands at 20 k-points, cell with vacuum) on 16 vCPUs (AMD EPYC), summing to 8.6 min.", "HSE06 single point with band energies (30 atoms, 18 k-points, bands at 1 k-point, spin-polarised): 84 s on 16 vCPUs (AMD EPYC).", "HSE06 single point (60 atoms, 4 k-points, spin-polarised, cell with vacuum): 50 min on 16 vCPUs (AMD EPYC).", "Together these used 190 vCPU-hours.", "These runs were for 4 cuts of its faces together."]}}